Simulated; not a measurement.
{"formula": "Mn2Co3Ga", "space_group": "Cmmm", "property": "magnetic ground state among collinear orders", "method": {"name": "r²SCAN", "program": "dft", "known_error": "On metals of V to Ni other than oxides and halides in our tests, it told rightly whether a magnet has a net moment or is an antiferromagnet in 82 of 96, made strong magnets' net moments 14% too large on average, and gave moments to 13 of 22 that have no magnetic order. Its competing phases and elements may have used one too. Put on one zero, their energies agreed within 0.13 meV per atom in nine of ten, but about one magnetic run in fifty ended in another state."}, "notes": ["The moments are spins alone, and a site's is that within a sphere whose radius is about 0.4 of its atom's shortest bond.", "A label such as Mn1 counts that element's sites, in the structure's order.", "r²SCAN puts the magnetic metals Cr, Fe and Co too low in energy beside many of their compounds, so one that has been made can seem unstable, most of all where that element is among its competing phases.", "Plain r²SCAN's moments in the antiferromagnetic metals that we tested were about right where the measured ones are large, but 1 to 2 μB too high where those are about 2 μB or less. Plain r²SCAN also gives moments, small or large, to many metals that have no magnetic order.", "r²SCAN's large moments on Mn made several metals' volumes over 5% too large in our tests."], "caution": "Some of these results are doubtful; see the notes after them.", "values": {"magnetic_order": "antiferromagnetic", "kind_of_order_is_decided_in_this_method": true, "net_moment_μB_per_formula_unit": 0.0, "site_moments_μB": {"Mn1": [3.25, -3.25], "Mn2": [3.3, -3.3], "Mn3": [3.11, -3.11], "Co1": [1.28, -1.28], "Co2": [1.34, -1.34], "Ga": [0.04, -0.04]}, "list_of_orders": [{"order": "the ground state's order (spins opposed in none of the Co1–Mn1 pairs at 2.46 Å, none of the Co1–Mn3 pairs at 2.46 Å, 1/3 of the Co2–Mn3 pairs at 2.48 Å and none of the Co2–Mn2 pairs at 2.49 Å)", "energy_meV_per_magnetic_atom": -4.0}, {"order": "parallel spins", "energy_meV_per_magnetic_atom": 0}, {"order": "spins opposed in none of the Co1–Mn1 pairs at 2.46 Å, none of the Co1–Mn3 pairs at 2.46 Å, none of the Co2–Mn3 pairs at 2.48 Å and half of the Co2–Mn2 pairs at 2.49 Å", "energy_meV_per_magnetic_atom": 14.7}, {"order": "spins opposed in all of the Co1–Mn1 pairs at 2.46 Å, none of the Co1–Mn3 pairs at 2.46 Å, none of the Co2–Mn3 pairs at 2.48 Å and none of the Co2–Mn2 pairs at 2.49 Å", "energy_meV_per_magnetic_atom": 53}]}, "structure": {"cell": {"a": 4.021, "b": 12.115, "c": 5.814}, "sites": [["Mn", "2a", 0, 0, 0], ["Mn", "2d", 0, 0, 0.5], ["Mn", "4i", 0, 0.3373, 0], ["Co", "4l", 0, 0.5, 0.2441], ["Co", "8n", 0, 0.1696, 0.2482], ["Ga", "4j", 0, 0.3404, 0.5]], "relaxed_in": "r²SCAN", "starting_structure": "a calculated one from the Alexandria database"}, "ground_state": {"method": "r²SCAN", "program": "dft", "energy_above_hull_meV_per_atom": 45}, "notes_on_the_results": {"notes": ["By their coarse meshes of k-points, the list's energies can be several meV off.", "Another structure of this formula, one built by analogy with a form of Fe₂Co₃Ga, in space group P-3m1, lies 20 meV per atom below the crystal.", "Spins are parallel out to 2.48 Å, and opposed in all of the Co2–Mn3 pairs at 2.49 Å and in none of the Co1–Mn2 pairs at 2.50 Å. The spins form (010) layers 2.0 Å apart, three up and three down.", "This is the lowest state found from 81 collinear starts. The list's distances and energies, per Mn or Co atom, are from rougher runs with fewer k-points, on the structure relaxed from parallel spins. With the two compared states relaxed and with the full k-points, this state lies 9.5 meV per Mn or Co atom below parallel spins. The list leaves out further states, from +48 up."]}}